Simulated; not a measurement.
{"formula": "CaTi2O4", "space_group": "Cmcm", "property": "infrared spectrum", "method": {"name": "PBEsol+U (U = 4 eV on Ti), from the harmonic vibrations at Γ and the Born charges", "program": "dft", "known_error": "In our tests of r²SCAN on 200 measured infrared and Raman lines of 41 crystals, half of the frequencies were within 1.6% and nine in ten within 7%, soft ones worst, but no intensity was compared with a measurement; none of those tests was in PBEsol+U."}, "notes": ["By symmetry, the optical modes are 6Ag + 4B1g + 2B2g + 6B3g, seen in Raman spectra alone; 7B1u + 7B2u + 4B3u, seen in infrared spectra alone; and 3Au, seen in neither.", "The magnetic order has less symmetry than the atoms, and the modes are averaged over its domains, so any splitting that it causes is left out.", "The lines are at their harmonic, transverse frequencies. Stability away from Γ wasn't calculated. Only some are described one by one, mostly the strongest. Intensities are areas, averaged over directions and for a mole of the formula as it's written. A relative one has the largest as 100, and is null where symmetry forbids the line. Brackets give the direction of the field that is absorbed. Only the main shares of the kinetic energy are given. A line with no motion named may still stretch bonds.", "The remaining notes are on the crystal's structure and ground state.", "r²SCAN+U can choose the wrong magnetic order, or give one to a crystal that really has none.", "A U can give moments to a compound with one d electron that really has none, as it does the metal SrVO₃, and VO₂, whose ions really pair."], "caution": "The crystal's structure or ground state is in some doubt; see the notes after the results.", "structure": {"cell": {"a": 3.094, "b": 10.024, "c": 9.987}, "sites": [["Ca", "4c", 0, 0.1142, 0.25], ["Ti", "8f", 0, 0.368, 0.0678], ["O", "4a", 0, 0, 0], ["O", "4c", 0, 0.4408, 0.25], ["O", "8f", 0, 0.2722, 0.6072]], "relaxed_in": "r²SCAN+U (U = 1.4 eV on Ti)", "starting_structure": "a measured one from the Crystallography Open Database"}, "values": {"infrared_active_lines": 18, "strongest_line_cm-1": 378, "its_intensity_km_per_mol": 1749, "total_intensity_km_per_mol": 6706, "highest_polar_longitudinal_frequency_cm-1": 745, "lines": [{"frequency_cm-1": 103, "symmetry": "B1u (∥ c)", "relative_intensity": 3, "raman_active": false, "kinetic_energy": "O 45%, Ti 40%"}, {"frequency_cm-1": 198, "symmetry": "B1u (∥ c)", "relative_intensity": 24, "raman_active": false, "kinetic_energy": "Ti 35%, O 33%, Ca 32%"}, {"frequency_cm-1": 317, "symmetry": "B3u (∥ a)", "relative_intensity": 30, "raman_active": false, "kinetic_energy": "O 81%, Ca 16%"}, {"frequency_cm-1": 378, "symmetry": "B2u (∥ b)", "relative_intensity": 100, "raman_active": false, "kinetic_energy": "O 65%, Ti 35%", "motion": "stretches Ti–O"}, {"frequency_cm-1": 385, "symmetry": "B3u (∥ a)", "relative_intensity": 74, "raman_active": false, "kinetic_energy": "O 80%, Ti 18%", "motion": "stretches Ti–O"}, {"frequency_cm-1": 417, "symmetry": "B1u (∥ c)", "relative_intensity": 58, "raman_active": false, "kinetic_energy": "O 64%, Ti 35%", "motion": "stretches Ti–O"}, {"frequency_cm-1": 430, "symmetry": "B3u (∥ a)", "relative_intensity": 9, "raman_active": false, "kinetic_energy": "O 98%", "motion": "stretches Ti–O"}, {"frequency_cm-1": 474, "symmetry": "B1u (∥ c)", "relative_intensity": 53, "raman_active": false, "kinetic_energy": "O 93%", "motion": "stretches Ti–O"}, {"frequency_cm-1": 627, "symmetry": "B1u (∥ c)", "relative_intensity": 8, "raman_active": false, "kinetic_energy": "O 100%", "motion": "stretches Ti–O"}, {"frequency_cm-1": 710, "symmetry": "B3g", "relative_intensity": null, "raman_active": true, "kinetic_energy": "O 88%", "motion": "stretches Ti–O"}], "all_absorbing_lines_cm-1": [103, 193, 198, 209, 262, 306, 317, 323, 378, 385, 395, 417, 424, 430, 474, 531, 627, 652], "their_relative_intensities": [3, 0, 24, 6, 3, 1, 30, 1, 100, 74, 5, 58, 6, 9, 53, 0, 8, 2]}, "ground_state": {"method": "r²SCAN+U", "program": "dft", "energy_above_hull_meV_per_atom": 0, "magnetic_order": "antiferromagnetic"}, "notes_on_the_results": {"notes": ["Perturbation theory here doesn't take r²SCAN+U with spin, so the crystal was relaxed again in PBEsol+U, with a U of 4 eV on Ti. These results are for that crystal, and the structure that is given is the one from which it began. The new cell is 0.1% larger, and its gap on the k-mesh is 2.36 eV.", "The Born charges, as means over directions and each element's atoms, are 2.54 for Ca, 3.59 for Ti and −2.43 for O.", "The remaining notes are on the crystal's structure and ground state.", "Only estimates put some other structures of this formula higher, so one may still be lower. They rest on stored DFT results in the DFT code's r²SCAN+U+rVV10, shifted by a fit to the scale of the DFT code's r²SCAN+U. Only the shift depends on structures that a learned potential relaxed.", "The lowest calculated mixture of competing phases rests on the fitted energy of Ti, with which that metal's compounds are usually off by 0.1 eV for each of its atoms, and seldom by over 0.3. Alloys and other metal-rich compounds of Ti are left out in r²SCAN+U, and one of them might lower the mixture."]}, "run_times": {"this_property": ["PBEsol+U single point, 2 runs (28 atoms, 40 k-points, spin-polarised): 53 to 62 s each on 4 vCPUs (Intel Xeon).", "PBEsol+U single point (28 atoms, 126 k-points, spin-polarised): 27 s on 16 vCPUs (Intel Xeon).", "PBEsol+U search for the lowest filling of the orbitals (28 atoms, 12 k-points, spin-polarised, light settings): 3.4 min on 4 vCPUs (Intel Xeon).", "PBEsol+U relaxation (28 atoms, 40 k-points, spin-polarised, 6 steps): 33 s on 16 vCPUs (AMD EPYC).", "PBEsol+U single point with band energies, 2 runs (28 atoms, 126 k-points, spin-polarised): 38 s (bands at 20 k-points) and 56 s (bands at 95 k-points) on 16 vCPUs (Intel Xeon).", "PBEsol+U DFPT Γ-point phonons, permittivity and Born charges with their ground state (28 atoms, 48 k-points, 64-point k-mesh for the field's response in a reduced basis, spin-polarised): 21 min on 16 vCPUs (AMD EPYC).", "Together these used 6.7 vCPU-hours."]}}